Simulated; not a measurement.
{"step": "cyclo[C(CHCH2)CHCHCHCHCH]* → cyclo[C(CHCH)CHCHCHCHCH]* + H*", "face": "Mo(321)", "about": "Part of a network of reactions for the thermal atomic layer deposition of Mo on itself. The slab was cut from the crystal at rev-vdW-DF2's lattice (a = 3.149 Å), and is 8.2 Å thick, with its lowest 45% of atoms held. It has narrow (110) terraces, between close-packed steps. In rev-vdW-DF2's tests of this slab with Cl, CO and an adatom, a finer k-mesh than the energies' moved an energy of adsorption by up to 0.02 eV (0.9%), a wider cell (where the site was the same) by 0.010 eV (0.5%), and more held layers by 0.007 eV (0.4%), where the percentages are of those energies' mean size.", "method": "Plane-wave PAW DFT in our DFT code. rev-vdW-DF2 made the structures and vibrations, from starts that learned potentials proposed, and r²SCAN+rVV10, optB88-vdW and RPBE are single points on those structures. optB88-vdW is close kin to rev-vdW-DF2, so their agreement shows little, and RPBE has no dispersion, so it binds large fragments too weakly. A star marks what is adsorbed. Each fragment is alone in its cell on a clean face, where a film that grows is crowded and rough. Energies are electronic, with no zero-point energy unless they say so. The slab is Mo66, with its lowest 30 atoms held, in a cell of 1.11 nm² by 25 Å, with a dipole correction. Its k-mesh is 2×2 shifted for structures and 3×3 for energies, which are extrapolated from a Gaussian smearing of 0.2 eV. Each energy had a search for lower electronic states. rev-vdW-DF2's also tested for a magnet, and the other methods have spin only where it found one. Wavenumbers are with the slab held still, so by the reduced mass the stretch of a bond to one of its atoms is too low, by up to about half where that atom is much the lighter. Reactants and products are each at their lowest found, and apart, from runs that aren't among those timed here. Free molecules and solids were relaxed in rev-vdW-DF2 too, in cells and meshes of their own, and each method has one cutoff for them and the slab. Atoms count as bonded within 1.22 times the sum of their covalent radii plus 0.1 Å, and hollows of different stacking aren't told apart.", "search": "The learned potential PET-MAD began 18 scans and 40 guesses with the bonds half made, and refined the lowest, which it also tried at 24 other places. Another learned potential climbed from 32 copies of the lowest tops. DFT tried 4 of the lowest paths, and a lower one may exist. Moves between sites and conformers are taken to be faster than the step. One calculator jumped between all these structures, which is the likely cause of any warning on its trajectory's energy.", "known_errors": ["Against 15 barriers of small molecules on Ru, Rh, Ir and NiAl, derived from measurements (three are those of functionals that match molecular beams, one of them RPBE), the mean absolute error was 0.41 eV (46% of the mean size) in rev-vdW-DF2, 0.50 (55%) in r²SCAN+rVV10, 0.35 (39%) in optB88-vdW and 0.16 (18%) in RPBE. On average rev-vdW-DF2 put the 7 from the gas 0.56 eV (77%) too low, the 5 splittings on the surface 0.29 eV (31%) too low and the 3 recombinations 0.28 eV (22%) too high. In rev-vdW-DF2, 29 differences between them of over 0.2 eV (0.87 on average) were 58% off, and 86% had the right sign. So rev-vdW-DF2 missed our pass mark (0.2 eV and 25%, with differences under 50% off and 85% right in sign). RPBE met it. Trends between faces are barely tested. No measured case had a halogen, a precursor or a large ligand, or was on Mo or a silicide.", "A random 162 steps were searched again on PET-MAD alone, about three times as hard and from another seed. In rev-vdW-DF2 its top was over 0.1 eV lower (about 14% of a typical barrier) in 24, and that much higher in 11. Only 10 of the lower ones were converged saddles that lead to the products, and those were at most 0.5 eV lower.", "As a test of the program alone, VASP made r²SCAN+rVV10 single points on the same structures for 1099 steps of smaller fragments without spin. Its barriers differed from our DFT code's by a mean 0.004 eV (0.6% of their mean size), and by at most 0.03."], "outcome": "The top is a saddle that was converged on DFT's forces, with a negative curvature along its mode. DFT relaxations from its two sides gave the structures before and after it. Those could stop at 0.05 eV/Å, so either may be a shelf and no true minimum.", "top_above_the_reactants_eV": {"rev-vdW-DF2": 0.84, "r²SCAN+rVV10": 0.88, "optB88-vdW": 0.97, "RPBE": 1.17, "range": "0.33 eV, 34% of their mean size (0.13 eV without RPBE)"}, "top_above_the_free_molecule_eV": {"rev-vdW-DF2": -3.08, "r²SCAN+rVV10": -3.57, "optB88-vdW": -2.66, "RPBE": -0.74, "range": "2.83 eV, 113% of their mean size (0.91 eV without RPBE)", "signs": "agree"}, "reaction_energy_eV": {"rev-vdW-DF2": -0.24, "r²SCAN+rVV10": -0.31, "optB88-vdW": -0.19, "RPBE": -0.16, "range": "0.15 eV, 67% of their mean size (0.12 eV without RPBE)", "signs": "agree"}, "rates": {"about": "By transition-state theory, at kT/h over the highest in free energy of the top and the two sides, with no tunnelling, diffusion or count of equivalent paths. Where two fragments meet, a constant is per site, and is to be multiplied by both coverages. The adsorbate's atoms vibrate harmonically on a rigid slab, with imaginary modes and those under 50 cm⁻¹ raised to that, which understates the entropy of what is loosely bound.", "°C": [200, 300, 400], "forward": {"rev-vdW-DF2_zero_point_change_to_the_top_eV": -0.21, "rev-vdW-DF2_prefactor_over_the_top_at_300_°C_per_s": "1.0e+13", "log10_rate_constant_per_s": {"rev-vdW-DF2": [6.2, 7.5, 8.4], "r²SCAN+rVV10": [5.8, 7.2, 8.1], "optB88-vdW": [4.9, 6.4, 7.4], "RPBE": [2.8, 4.6, 5.9], "range": [3.4, 2.9, 2.5], "range_without_RPBE": [1.3, 1.1, 1.0]}}, "backward": {"rev-vdW-DF2_zero_point_change_to_the_top_eV": -0.06, "rev-vdW-DF2_prefactor_over_the_top_at_300_°C_per_s": "6.8e+12", "log10_rate_constant_per_s": {"rev-vdW-DF2": [1.9, 3.8, 5.2], "r²SCAN+rVV10": [0.7, 2.8, 4.4], "optB88-vdW": [1.1, 3.1, 4.6], "RPBE": [-0.7, 1.7, 3.3], "range": [2.6, 2.1, 1.9], "range_without_RPBE": [1.2, 1.0, 0.8]}}, "from_the_gas": {"about": "Of an ideal gas that is trapped at every collision, and then either leaves or takes this step, on 15 sites a nm².", "collisions_per_site_and_s_at_10_Pa": [7900.0, 7200.0, 6600.0], "log10_chance_per_collision": {"rev-vdW-DF2": [0.0, 0.0, 0.0], "r²SCAN+rVV10": [0.0, 0.0, 0.0], "optB88-vdW": [0.0, 0.0, 0.0], "RPBE": [0.0, 0.0, 0.0], "range": [0.0, 0.0, 0.0], "range_without_RPBE": [0.0, 0.0, 0.0]}}}, "in_rev-vdW-DF2": {"apart": {"cyclo[C(CHCH2)CHCHCHCHCH]*": "C to 2 Mo (×4); C to 1 Mo (×4)", "cyclo[C(CHCH)CHCHCHCHCH]*": "C to 3 Mo; C to 2 Mo (×3); C to 1 Mo (×4)", "H*": "H to 2 Mo"}, "along_the_path": {"before": {"eV_against_the_top_on_the_structures_mesh": -0.63, "parting_C1–H3_Å": 1.14, "bonded": "C to 3 Mo (×2); H to 1 Mo; C to 1 Mo (×3); C to 2 Mo (×3)"}, "top": {"eV_against_the_top_on_the_structures_mesh": 0.0, "parting_C1–H3_Å": 1.72, "bonded": "C to 3 Mo (×2); H to 1 Mo (×2); C to 1 Mo (×3); C to 2 Mo (×3)"}, "after": {"eV_against_the_top_on_the_structures_mesh": -1.11, "parting_C1–H3_Å": 3.27, "bonded": "C to 3 Mo (×2); H to 1 Mo; H to 2 Mo; C to 1 Mo (×3); C to 2 Mo (×3)"}}, "at_the_top": {"bonds_to_the_slab_Å": {"C1–Mo(s)": [2.26, 2.27, 2.29], "H2–Mo(s)": [2.1], "H3–Mo(s)": [1.8], "C4–Mo(s)": [2.38, 2.57, 2.6], "C6–Mo(s)": [2.17], "C7–Mo(s)": [2.52, 2.59], "C9–Mo(s)": [2.21], "C11–Mo(s)": [2.49, 2.61], "C13–Mo(s)": [2.33], "C15–Mo(s)": [2.6, 2.6]}, "own_bonds_Å": {"C1–H2": 1.14, "C1–C4": 1.49, "C4–C6": 1.48, "C6–C7": 1.47, "C7–C9": 1.44, "C9–C11": 1.45, "C11–C13": 1.47, "C6–C15": 1.46, "C13–C15": 1.44}, "bader_charge_e": -1.94, "bader_charges_e": {"C1": -0.54, "C4": -0.25, "C6": -0.15, "C7": -0.21, "C9": -0.18, "C11": -0.22, "C13": -0.17, "C15": -0.17}, "work_function_eV": {"clean": 4.45, "with_it": 4.01}, "d_band_centre_of_the_bonded_atoms_when_clean_eV": -0.18, "largest_move_of_a_slab_atom_Å": 0.17, "wavenumbers_cm-1": "919i 102 155 204 241 257 283 316 330 401 414 453 498 539 552 564 638 672 695 715 727 790 812 837 885 926 956 968 1058 1081 1085 1097 1157 1200 1237 1291 1323 1341 1350 1394 1592 2526 2592 2851 2969 3002 3066 3067", "structure_Å": "C1 0.00 0.00 0.80; H2 -0.82 0.21 1.57; H3 0.86 -1.33 1.49; C4 1.01 1.09 0.89; H5 2.03 0.71 1.20; C6 0.75 2.46 1.40; C7 1.89 3.33 1.71; H8 2.82 2.82 2.04; C9 1.69 4.68 2.18; H10 2.45 5.15 2.81; C11 0.42 5.33 1.95; H12 0.23 6.24 2.54; C13 -0.75 4.49 1.64; H14 -1.72 4.79 2.04; C15 -0.55 3.11 1.32; H16 -1.43 2.46 1.32; Mo(s) 0.05 0.45 -1.41; Mo(s) -2.12 -0.34 0.02; Mo(s) 0.14 -2.14 0.06; Mo(s) 3.02 0.92 -0.75; Mo(s) 1.07 2.86 -0.70; Mo(s) 2.05 5.24 0.07; Mo(s) 0.10 7.13 0.09; Mo(s) -0.91 4.72 -0.68"}}, "notes": ["No barrier was sought between the gas and its adsorbed state."], "run_times": ["a search for a fragment's poses with the learned potential PET-MAD (82 atoms): 608 s on 16 vCPUs (AMD EPYC).", "a search for a step's saddles with the learned potential PET-MAD (82 atoms): 771 s on 16 vCPUs (Intel Xeon).", "rev-vdW-DF2 search for a saddle and its ends in our DFT code, with the learned potential PET-MAD choosing the steps, 2 runs (82 atoms): 850 to 1,156 s each on 16 vCPUs (AMD EPYC, Intel Xeon).", "rev-vdW-DF2 relaxation of a slab in our DFT code (66 atoms): 29 s on 16 vCPUs (AMD EPYC).", "rev-vdW-DF2 single point on a slab in our DFT code, with a search for lower electronic states, 3 runs (66 to 82 atoms): 16 to 1,435 s each on 16 vCPUs (AMD EPYC, Intel Xeon).", "r²SCAN+rVV10 single point on a slab in our DFT code, with a search for lower electronic states, 2 runs (66 to 82 atoms): 117 to 295 s each on 16 vCPUs (AMD EPYC, Intel Xeon).", "optB88-vdW single point on a slab in our DFT code, with a search for lower electronic states, 2 runs (66 to 82 atoms): 36 to 183 s each on 16 vCPUs (AMD EPYC, Intel Xeon).", "RPBE single point on a slab in our DFT code, with a search for lower electronic states, 2 runs (66 to 82 atoms): 34 to 49 s each on 16 vCPUs (AMD EPYC).", "searches for saddles and their ends with a learned potential, and not DFT (82 atoms): 25 s on one shared H100.", "rev-vdW-DF2 force constants of an adsorbate by finite differences in our DFT code, 3 runs (82 atoms): 536 to 953 s each on 16 vCPUs (AMD EPYC, Intel Xeon)."]}